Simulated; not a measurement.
{"property": "migration barrier of a dopant or an impurity", "host": "SiC", "host_structure": "4H", "guest": "Pt", "defect": "interstitial Pt", "charge": 0, "unpaired_electrons": 0, "choice_of_charge": "A rough first look in r²SCAN tried the charges +2, +1 and 0. This one was taken as the lowest of those over part of the gap. It needn't be the stable one at a given Fermi level.", "definition": "The highest point of the lowest path that was found on which the guest can travel without end in at least one direction, counted from the defect's lowest form (a form is a relaxed local minimum), at a fixed charge and spin. As for diffusion in equilibrium, the path needn't pass through that form, though a guest that starts there has to get out of it first. The guest may take a host atom's site while that atom stays beside it (within 3.3 Å for the lowest form, unless the path has a lower one, and about 4.7 Å on the way, or 0.3 Å more in the larger cell). It leaves out the energy to form the defect, and any trapping at others.", "method": "Plane-wave PAW DFT in our DFT code, on the host's r²SCAN lattice, with the supercell fixed and all atoms free. Forms were relaxed from many starts and joined by climbing-image elastic bands, in r²SCAN at 420 eV, in 96 sites with one mean-value k-point. The search then went on from its low forms and hops in 400 sites with one mean-value k-point. In all it took 149 relaxations and 131 bands in r²SCAN. r²SCAN's barrier is from single points on the deciding structures, at 520 eV with 2×2×2 k-points. HSE06's adds to each of those the change from r²SCAN to HSE06 in the 96-site cell, where both relaxed the forms and the bands. HSE06 had no search of its own. The barrier has no spin polarisation. Single points at 420 eV, with the searches' k-points, then tested the lowest form and the highest saddle against r²SCAN's triplet and, if that lay under 2.5 eV above, against a start with opposite spins. Warnings about magnetism can come from those. There is no zero-point, thermal, spin–orbit or added dispersion term.", "known_errors": "Against measured barriers of interstitials, r²SCAN missed 13 in covalent semiconductors, mostly silicon, by 0.11 eV on average (at worst 0.75 too low); 5 of H, Li and He in TiO₂, SnO₂ and In₂O₃ by 0.42 eV on average (at worst 1.15 too low); and 10 loosely measured ones, most in nitrides, by 0.43 eV on average (at worst 1.15 too low). HSE06 did about as well. None was of a halogen or in HfO₂, ZrO₂ or Al₂O₃, and a measured barrier can include trapping or be along a harder direction. The search can miss a lower form or path. A second one, with other random starts and twice the effort, moved 3 of 97 barriers by over 0.1 eV. VASP, on the same structures, came within 0.02 eV of 18 r²SCAN barriers of closed-shell defects in hosts with a gap, on average, and 0.11 at worst.", "migration_barrier_eV": {"r2SCAN": 0.87, "HSE06": 0.85}, "r2SCAN_barrier_is_for_travel": "within the (0 0 1) plane", "directions": {"about": "These are r²SCAN's as relaxed, and those by extent count from form A. Directions and planes are in the conventional cell, and stand for their equivalents, which together may span more dimensions than one path does. All but the lowest had a lighter search, and so are upper bounds.", "r2SCAN_barriers_by_extent_of_travel_eV": {"within the (0 0 1) plane": 0.84, "in all three dimensions": 2.44}}, "path": {"about": "Structures and energies here are r²SCAN's as relaxed, before the final single points, and energies count from form A. A letter stands for all of a form's copies by symmetry, and a hop may be taken either way. Up to five of the lowest forms are listed, with those on the path. Other atoms than those named may lie well off their sites.", "forms": {"A": {"r2SCAN_energy_eV": 0.0, "is": "Pt between the sites. Nearest to the guest are 2 C at 2.00 to 2.01 Å, 3 Si at 2.12 to 2.29 Å and 1 C at 2.23 Å."}, "B": {"r2SCAN_energy_eV": 0.25, "is": "Pt between the sites. Nearest to the guest are 2 C at 2.01 to 2.04 Å, 1 Si at 2.12 Å, 2 C at 2.34 Å and 4 Si at 2.36 to 2.43 Å."}, "C": {"r2SCAN_energy_eV": 0.32, "is": "Pt between the sites. Nearest to the guest are 2 C at 2.00 Å, 1 Si at 2.12 Å, 2 C at 2.31 to 2.33 Å and 4 Si at 2.37 to 2.40 Å."}, "D": {"r2SCAN_energy_eV": 0.33, "is": "Pt between the sites. Nearest to the guest are 2 C at 2.01 to 2.02 Å, 1 Si at 2.12 Å, 2 C at 2.31 to 2.32 Å and 4 Si at 2.38 to 2.39 Å."}, "E": {"r2SCAN_energy_eV": 0.48, "is": "Pt between the sites. Nearest to the guest are 2 C at 2.00 to 2.03 Å, 3 Si at 2.13 to 2.34 Å and 1 C at 2.34 Å."}}, "hops": [{"hop": 1, "between": ["A", "E"], "largest_moves": "Pt by 1.5 Å", "r2SCAN_energies_along_it_eV": [-0.04, 0.1, 0.11, 0.84, 0.63, 0.48], "is_the_highest": true}, {"hop": 2, "between": ["E", "E"], "largest_moves": "Pt by 0.4 Å", "r2SCAN_energies_along_it_eV": [0.48, 0.48, 0.49, 0.49, 0.49]}, {"hop": 3, "between": ["A", "A"], "largest_moves": "C by 0.6 Å, C by 0.5 Å and Pt by 0.5 Å", "r2SCAN_energies_along_it_eV": [0.0, 0.05, 0.09, 0.04, -0.02]}], "a_sequence_of_hops_that_repeats": [1, 2, 1, 3], "at_the_highest_saddle": "Nearest to the guest are 3 C at 2.01 to 2.25 Å and 3 Si at 2.12 to 2.37 Å."}, "r2SCAN_as_relaxed_by_sites_in_the_supercell_eV": {"96": 0.79, "400": 0.83, "96, for the larger cell's form and saddle": 0.78}, "structures": {"about": "The cells are the host's r²SCAN ones. The atoms are those within 4.5 Å of the guest, in Å from it, as r²SCAN relaxed them. The saddle needn't lie beside the lowest form.", "space_group": "P6_3mc (186)", "conventional_cell_ang": [[3.078, 0.0, 0.0], [-1.539, 2.665, 0.0], [0.0, 0.0, 10.077]], "supercell_ang": [[15.388, 0.0, 0.0], [-7.694, 13.326, 0.0], [0.0, 0.0, 20.153]], "lowest_form": ["Pt 0.00 0.00 0.00", "C -1.97 0.35 -0.10", "C 1.89 0.68 0.04", "Si 0.44 1.88 0.89", "C 0.08 -2.22 0.02", "Si -1.68 -1.33 0.74", "Si 1.72 -1.30 0.75", "Si -1.57 0.55 -1.90", "Si 1.68 0.63 -1.87", "Si 0.09 -2.12 -1.87", "C 0.07 1.49 -2.46", "C 0.14 1.56 2.68", "C -1.46 -1.23 -2.51", "C 1.64 -1.18 -2.47", "Si 0.09 -0.29 3.18", "C -1.48 -1.20 2.60", "C 1.65 -1.19 2.61", "C 0.13 3.43 0.06", "Si -3.07 1.49 0.70", "Si 3.29 1.54 0.73", "Si 0.09 3.27 -1.84", "C -3.11 -2.20 0.05", "C 3.22 -2.10 0.06", "Si 0.08 -3.91 0.70", "Si -3.00 -2.10 -1.84", "Si 3.17 -2.07 -1.84", "C -2.98 1.49 2.59", "C -3.04 1.51 -2.52", "Si -1.45 2.40 3.23", "C 3.20 1.50 -2.50", "C 3.21 1.50 2.62", "Si -3.00 -0.29 3.22", "Si 1.69 2.41 3.28", "C -2.98 3.27 0.06", "Si -1.46 4.18 0.70"], "highest_saddle": ["Pt 0.00 0.00 0.00", "C 0.79 -1.78 0.50", "C -0.90 1.78 0.68", "Si 0.83 1.16 1.56", "Si 0.80 -1.56 -1.33", "C 0.71 0.87 -1.94", "Si -0.86 1.73 -1.36", "Si -0.83 -2.08 1.29", "C -2.38 -1.09 0.65", "Si -2.36 0.73 1.30", "Si -2.34 -1.07 -1.26", "C -0.86 -2.06 -1.96", "C 2.35 1.72 0.69", "Si 2.26 1.64 -1.25", "C -2.37 0.74 -1.90", "Si 2.35 -2.07 1.29", "C 0.77 0.78 3.31", "C 2.39 -2.05 -1.96", "C -0.79 -1.95 3.17", "Si -0.81 3.48 1.30", "Si -0.80 -0.17 3.80", "Si 0.72 0.71 -3.77", "C -0.87 -3.85 0.65", "C -2.33 0.73 3.17", "C 3.81 -1.06 0.65", "C -0.82 3.48 -1.91", "Si -0.84 -3.80 -1.24", "Si 3.83 0.72 1.29", "Si 3.82 -1.06 -1.25", "C -3.89 1.61 0.65", "C 3.79 0.72 -1.86", "Si -0.82 -1.98 -3.81", "Si 2.32 3.48 1.29", "C 2.29 -1.95 3.18", "Si -3.90 1.61 -1.25", "C 0.75 4.31 0.66", "Si 2.31 -0.17 3.83", "C -0.81 -0.18 -4.40"]}, "warnings_in_any_run_including_those_set_aside": {"cutoff_below_recommended": "The cutoff of 420 eV is below the recommended 500 eV.", "lost_moment": "An atom or the cell lost its initial magnetic moment.", "neb_end_point": "The first end point is at least 0.028 eV higher than another geometry on the same side of the energy maximum, so the barrier from this end point is underestimated.", "barrier_in_doubt": "The path is highest at an end point, so it has no barrier, to the accuracy of force_tolerance."}, "run_times": ["a first look at one charge, with several r²SCAN relaxations side by side, in our DFT code (97 atoms): 234 s on 16 vCPUs (AMD EPYC).", "a stretch of the search, which is many r²SCAN relaxations and elastic bands, in our DFT code, 5 runs (97 to 401 atoms): 756 to 6,597 s each on 16 vCPUs (AMD EPYC).", "r²SCAN single point, in our DFT code, 2 runs (97 atoms): 13 to 14 s each on 16 vCPUs (AMD EPYC).", "r²SCAN single point, at the higher cutoff and on the finer mesh, in our DFT code, 2 runs (401 atoms): 294 to 341 s each on 16 vCPUs (AMD EPYC).", "relaxations in r²SCAN and then in HSE06, in our DFT code (97 atoms): 76 s on 16 vCPUs (AMD EPYC).", "elastic bands in r²SCAN and then in HSE06, with their ends' relaxations, in our DFT code (97 atoms): 327 s on 16 vCPUs (AMD EPYC).", "HSE06 single point, in our DFT code (97 atoms): 42 s on 16 vCPUs (AMD EPYC).", "r²SCAN single points that test a closed shell against spin-polarised states, in our DFT code (401 atoms): 611 s on 16 vCPUs (AMD EPYC).", "r²SCAN and HSE06 single points that test a closed shell against spin-polarised states, in our DFT code, 2 runs (97 atoms): 208 to 257 s each on 16 vCPUs (AMD EPYC)."]}